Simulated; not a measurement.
{"formula": "Ba3Mg4Ga4", "space_group": "Immm", "property": "plasma frequency and Fermi velocity", "method": {"name": "r²SCAN", "program": "The DFT code and BoltzTraP2 26.3.1", "known_error": "In our tests on 28 metals, its plasma frequencies missed the measured ones by 13% in the median and were mostly too high, most of all in the magnets Fe and FeSn, at 1.7 and 2.6 times the measured."}, "notes": ["BoltzTraP2 interpolated the bands from 766 irreducible k-points. The sums over the Fermi surface are at 300 K, without spin–orbit coupling. The plasma frequency is Drude's, unscreened. All electrons are taken to have one mean free path λ, which isn't calculated. Correlations that make electrons heavier are left out."], "values": {"plasma_frequency_eV": 2.36, "rms_fermi_velocity_1e5_m_per_s": 2.96, "resistivity_times_mean_free_path_1e-16_ohm_m2": 29.2, "lowest_plasma_frequency_eV": 1.82, "highest_plasma_frequency_eV": 2.98, "resistivity_times_mean_free_path_along_best_axis_1e-16_ohm_m2": 19.4, "resistivity_times_mean_free_path_along_worst_axis_1e-16_ohm_m2": 44.3}, "structure": {"cell": {"a": 4.92, "b": 7.755, "c": 16.284}, "sites": [["Ba", "2a", 0, 0, 0], ["Ba", "4j", 0.5, 0, 0.3692], ["Mg", "8l", 0, 0.307, 0.3292], ["Ga", "4h", 0, 0.1631, 0.5], ["Ga", "4i", 0, 0, 0.2163]], "relaxed_in": "r²SCAN", "starting_structure": "a calculated one from the Alexandria database"}, "ground_state": {"method": "r²SCAN", "program": "dft", "energy_above_hull_meV_per_atom": 70, "magnetic_order": "none"}, "notes_on_the_results": {"notes": ["The plasma frequency is 2.98 eV along a, 2.13 along c and 1.82 along b, with a root mean square of 2.36. On their own k-mesh, these sums have 0.69 states per eV and atom at the Fermi level.", "The resistivity times λ is 19.4 × 10⁻¹⁶ Ω m² along a, 35.1 along c and 44.3 along b, with a harmonic mean of 29.2."]}, "run_times": {"this_property": ["r²SCAN single point with band energies, 7 runs (11 atoms, 135 k-points): from 7 s (bands at 51 k-points) to 20 s (bands at 320 k-points) on 16 vCPUs, summing to 1.8 min.", "BoltzTraP2, band interpolation and Boltzmann transport, 4 runs (11 atoms, 7 bands): from 2 s (51 irreducible k-points) to 5 s (766 irreducible k-points) on 4 vCPUs (Intel Xeon), summing to 13 s.", "Together these used 30 vCPU-minutes."]}}